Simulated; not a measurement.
{"formula": "Y2O2S", "space_group": "P6_3/mmc", "property": "spin–orbit splittings at the band edges", "method": {"name": "r²SCAN with spin–orbit coupling", "program": "dft", "known_error": "In our tests on 11 semiconductors with no atom heavier than tellurium, r²SCAN's split-off energies were typically 5% under the measured ones (in Carrier and Wei, arXiv:cond-mat/0403409), while its gaps are usually too narrow, and its spin splittings have had only one test against measurement (Sakano et al., arXiv:1205.3005)."}, "notes": ["The bands, and so the gap, were made self-consistent with spin–orbit coupling, with no atom moved.", "The crystal has an inversion, which with time reversal keeps every level twofold, so no band's spins are split.", "The remaining notes are on the crystal's structure and ground state.", "The gap in r²SCAN is typically 20 to 30% too narrow, by our tests."], "values": {"r²SCAN_gap_without_the_coupling_eV": 3.26, "r²SCAN_gap_with_the_coupling_eV": 3.22, "valence_top_at": "Γ", "conduction_bottom_at": "K", "valence_spin_splitting_meV": 0, "valence_spin_splitting_coefficient_α_eV_Å": 0, "conduction_spin_splitting_meV": 0, "conduction_spin_splitting_coefficient_α_eV_Å": 0}, "measured": ["Measured on Y2O2S (P-3m1): band gap 4.6 eV.", "Measured on Y2O2S (P-3m1): band gap 4.8 eV."], "structure": {"cell": {"a": 3.78, "c": 13.345}, "sites": [["Y", "4f", "1/3", "2/3", 0.1076], ["O", "4f", "1/3", "2/3", 0.5645], ["S", "2b", 0, 0, 0.25]], "relaxed_in": "r²SCAN", "starting_structure": "a calculated one from the Alexandria database"}, "ground_state": {"method": "r²SCAN", "program": "dft", "energy_above_hull_meV_per_atom": 12, "magnetic_order": "none"}, "notes_on_the_results": {"notes": ["Without the coupling, neither edge is a threefold level that lies clear of the other bands, so no split-off energy is given.", "The remaining notes are on the crystal's structure and ground state.", "The crystal lies 12 meV per atom above another structure of this formula, one from the Materials Project in space group P-3m1."]}, "run_times": {"this_property": ["r²SCAN+SOC single point with band energies (10 atoms, 72 k-points, with a search for the band edges over many further k-points): 6 s on 16 vCPUs (AMD EPYC)."]}}